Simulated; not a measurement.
{"series": "F, at the vacancy that O99 leaves in a stack of HfO₂/SiO₂ on Si(001), and in stacks of the same bonding, by the channel's share of Ge", "what_changes": "the channel's share of Ge", "about": "These values are gathered from the members' own records, and the series may have further members that aren't given here. A pair of members is compared in the methods that have both. The methods disagree on it if two put it in opposite orders, each by more than any stated margin, and it's otherwise too close to tell if one is within that margin. Signs are counted likewise. A percentage is null where the mean size is within the margin. Agreement between methods doesn't show that they're right.", "quantities": [{"quantity": "the binding energy against the free atoms or radicals, in eV, with the Fermi level at mid-gap in the material that each member names", "methods_and_checks": [{"for": ["0%: a vacancy of O, with Si"], "about": "Plane-wave PAW DFT, with waves that fade out about a cutoff of 510 eV and end at 561, the one k-point (¼, ¼, ¼) and 0.01 eV of Gaussian smearing. The meta-GGA r²SCAN and the screened hybrid HSE06 each relaxed all the atoms, at a fixed lattice. The learned potential PET-MAD proposed the forms. Each defect is in its lowest held charge, and a group such as OH is whole unless a note says otherwise. A layer's band edges are calculated apart, in the same functional on a k-mesh, and lined up by the potential at its inner atoms. They are the bulk material's, and lack a thin layer's confinement, though a monolayer's are those of the lone sheet. A crystal's have r²SCAN's shift from spin–orbit coupling, which nothing else has, and a glass's lie in the tails of its bands. Against 10 measured activation energies of H₂'s reaction with dangling bonds and of the H's loss, with zero-point terms, HSE06 was 0.35 eV off on average (16% of their size). That missed our marks, but beat predicting no change between like cases. The others' mean misses were: HISS 0.36 eV (17%), r²SCAN 0.39 eV (18%). At the Si and Ge of a channel, its barriers counted from H₂ in the gas were on average 0.33 eV too low (21%), and its energies to free an H atom 0.48 eV too high (18%). Some of the measured barriers count from H₂ dissolved in the oxide, which could move that first error by 0.1 eV (6%) either way. Those are all in Si, SiGe, SiC or SiO₂, and no other material's, passivant's or step's energy was checked. r²SCAN's anharmonic X–H stretches were on average 2.6% from 12 measured ones, some of them on free surfaces. That failed our check, as it did no better between like cases than predicting no change. Against 10 measured levels of dangling bonds at Si and SiC under SiO₂, HSE06 was 0.58 eV off on average (28% of the gap). That failed our check, as it did no better between like cases than predicting no change. On Si its +1/0 levels were on average 0.31 eV too low (28%), and its 0/−1 levels 0.13 eV too high (12%). On SiC those of a C adatom over a second-layer C, which may not be the measured centre, were 2.01 eV too high (62%). Against 46 measured levels of main-group defects in bulk crystals, placed in the middle of such stacks' channels, HSE06 gave a value for 43, and was 0.13 eV off on average (7% of the gap). That missed our marks, but beat predicting no change between like cases. Against 24 measured levels of transition metals placed likewise, HSE06 was 0.18 eV off on average (13% of the gap). That passed our check. Against 9 measured levels in insulators, which are less surely assigned, HSE06 gave a value for 7, and was 0.54 eV off on average (8% of the insulator's calculated gap), mostly too low. That missed our marks, but beat predicting no change between like cases. Against 36 measured valence offsets at insulators, HSE06 was 0.73 eV off on average (36% of their size), mostly too low. That missed our marks, but beat predicting no change between like cases. HSE06's isotropic hyperfine couplings were a median of 22% from 9 measured ones. That missed our marks, but beat predicting no change between like cases. For HfO₂/SiO₂ on Si(001), the HSE06 barrier for holes from Si into amorphous SiO₂, as a mean over its interfaces, is 0.61 eV (14%) under the median of 4 laboratories' measurements. For HfO₂/SiO₂ on Si(001), the HSE06 barrier for holes from amorphous HfO₂ into amorphous SiO₂, as a mean over its interfaces, is 0.54 eV (53%) under the median of 2 laboratories' measurements. For HfO₂/SiO₂ on Si(001), the HSE06 barrier for electrons from the valence edge of Si into amorphous SiO₂, as a mean over its interfaces, is 0.63 eV (15%) under the median of 2 laboratories' measurements. "}, {"for": ["25%: a vacancy of O, with Si₀.₇₅Ge₀.₂₅"], "about": "Plane-wave PAW DFT, with waves that fade out about a cutoff of 510 eV and end at 561, the one k-point (¼, ¼, ¼) and 0.01 eV of Gaussian smearing. The meta-GGA r²SCAN and the screened hybrid HSE06 each relaxed all the atoms, at a fixed lattice. The learned potential PET-MAD proposed the forms. Each defect is in its lowest held charge, and a group such as OH is whole unless a note says otherwise. A layer's band edges are calculated apart, in the same functional on a k-mesh, and lined up by the potential at its inner atoms. They are the bulk material's, and lack a thin layer's confinement, though a monolayer's are those of the lone sheet. A crystal's have r²SCAN's shift from spin–orbit coupling, which nothing else has, and a glass's lie in the tails of its bands. Against 10 measured activation energies of H₂'s reaction with dangling bonds and of the H's loss, with zero-point terms, HSE06 was 0.35 eV off on average (16% of their size). That missed our marks, but beat predicting no change between like cases. The others' mean misses were: HISS 0.36 eV (17%), r²SCAN 0.39 eV (18%). At the Si and Ge of a channel, its barriers counted from H₂ in the gas were on average 0.33 eV too low (21%), and its energies to free an H atom 0.48 eV too high (18%). Some of the measured barriers count from H₂ dissolved in the oxide, which could move that first error by 0.1 eV (6%) either way. Those are all in Si, SiGe, SiC or SiO₂, and no other material's, passivant's or step's energy was checked. r²SCAN's anharmonic X–H stretches were on average 2.6% from 12 measured ones, some of them on free surfaces. That failed our check, as it did no better between like cases than predicting no change. Against 10 measured levels of dangling bonds at Si and SiC under SiO₂, HSE06 was 0.58 eV off on average (28% of the gap). That failed our check, as it did no better between like cases than predicting no change. On Si its +1/0 levels were on average 0.31 eV too low (28%), and its 0/−1 levels 0.13 eV too high (12%). On SiC those of a C adatom over a second-layer C, which may not be the measured centre, were 2.01 eV too high (62%). Against 46 measured levels of main-group defects in bulk crystals, placed in the middle of such stacks' channels, HSE06 gave a value for 43, and was 0.13 eV off on average (7% of the gap). That missed our marks, but beat predicting no change between like cases. Against 24 measured levels of transition metals placed likewise, HSE06 was 0.18 eV off on average (13% of the gap). That passed our check. Against 9 measured levels in insulators, which are less surely assigned, HSE06 gave a value for 7, and was 0.54 eV off on average (8% of the insulator's calculated gap), mostly too low. That missed our marks, but beat predicting no change between like cases. Against 36 measured valence offsets at insulators, HSE06 was 0.73 eV off on average (36% of their size), mostly too low. That missed our marks, but beat predicting no change between like cases. HSE06's isotropic hyperfine couplings were a median of 22% from 9 measured ones. That missed our marks, but beat predicting no change between like cases. For HfO₂/SiO₂ on Si₀.₇₅Ge₀.₂₅(001), the HSE06 barrier for holes from amorphous HfO₂ into amorphous SiO₂, as a mean over its interfaces, is 0.54 eV (53%) under the median of 2 laboratories' measurements. "}], "members": [{"member": "0%: a vacancy of O, with Si", "note": "At mid-gap HSE06 has the charge 0 when bare, and +1 with the passivant. Bare: In r²SCAN the search found a lower electronic state for charge −2, whose energy is given without a relaxation of its own.", "HSE06": 4.08, "HISS": 4.28, "r²SCAN": 4.25}, {"member": "25%: a vacancy of O, with Si₀.₇₅Ge₀.₂₅", "note": "At mid-gap HSE06 has the charge 0 when bare, and +1 with the passivant.", "HSE06": 4.0, "HISS": 4.2, "r²SCAN": 4.18}], "agreement": {"margin": 0.05, "all methods": {"on_each_member's_sign": {"agree": 2, "disagree": 0}, "on_each_pair's_order": {"agree": 1, "disagree": 0}}, "HISS against HSE06": {"on_each_member's_sign": {"agree": 2, "disagree": 0}, "on_each_pair's_order": {"agree": 1, "disagree": 0}, "mean_difference": 0.2, "mean_absolute_difference_as_percent_of_the_mean_size": 5.0, "mean_absolute_difference_in_changes_between_members_as_percent_of_their_mean_size": 0.0}, "r²SCAN against HSE06": {"on_each_member's_sign": {"agree": 2, "disagree": 0}, "on_each_pair's_order": {"agree": 1, "disagree": 0}, "mean_difference": 0.175, "mean_absolute_difference_as_percent_of_the_mean_size": 4.3, "mean_absolute_difference_in_changes_between_members_as_percent_of_their_mean_size": 12.5}}}, {"quantity": "the energy that passivation takes up, in eV, with atoms exchanged with their elements and the Fermi level at mid-gap in the material that each member names", "methods_and_checks": [{"for": ["0%: a vacancy of O, with Si"], "about": "Plane-wave PAW DFT, with waves that fade out about a cutoff of 510 eV and end at 561, the one k-point (¼, ¼, ¼) and 0.01 eV of Gaussian smearing. The meta-GGA r²SCAN and the screened hybrid HSE06 each relaxed all the atoms, at a fixed lattice. The learned potential PET-MAD proposed the forms. Each defect is in its lowest held charge, and a group such as OH is whole unless a note says otherwise. A layer's band edges are calculated apart, in the same functional on a k-mesh, and lined up by the potential at its inner atoms. They are the bulk material's, and lack a thin layer's confinement, though a monolayer's are those of the lone sheet. A crystal's have r²SCAN's shift from spin–orbit coupling, which nothing else has, and a glass's lie in the tails of its bands. Against 10 measured activation energies of H₂'s reaction with dangling bonds and of the H's loss, with zero-point terms, HSE06 was 0.35 eV off on average (16% of their size). That missed our marks, but beat predicting no change between like cases. The others' mean misses were: HISS 0.36 eV (17%), r²SCAN 0.39 eV (18%). At the Si and Ge of a channel, its barriers counted from H₂ in the gas were on average 0.33 eV too low (21%), and its energies to free an H atom 0.48 eV too high (18%). Some of the measured barriers count from H₂ dissolved in the oxide, which could move that first error by 0.1 eV (6%) either way. Those are all in Si, SiGe, SiC or SiO₂, and no other material's, passivant's or step's energy was checked. r²SCAN's anharmonic X–H stretches were on average 2.6% from 12 measured ones, some of them on free surfaces. That failed our check, as it did no better between like cases than predicting no change. Against 10 measured levels of dangling bonds at Si and SiC under SiO₂, HSE06 was 0.58 eV off on average (28% of the gap). That failed our check, as it did no better between like cases than predicting no change. On Si its +1/0 levels were on average 0.31 eV too low (28%), and its 0/−1 levels 0.13 eV too high (12%). On SiC those of a C adatom over a second-layer C, which may not be the measured centre, were 2.01 eV too high (62%). Against 46 measured levels of main-group defects in bulk crystals, placed in the middle of such stacks' channels, HSE06 gave a value for 43, and was 0.13 eV off on average (7% of the gap). That missed our marks, but beat predicting no change between like cases. Against 24 measured levels of transition metals placed likewise, HSE06 was 0.18 eV off on average (13% of the gap). That passed our check. Against 9 measured levels in insulators, which are less surely assigned, HSE06 gave a value for 7, and was 0.54 eV off on average (8% of the insulator's calculated gap), mostly too low. That missed our marks, but beat predicting no change between like cases. Against 36 measured valence offsets at insulators, HSE06 was 0.73 eV off on average (36% of their size), mostly too low. That missed our marks, but beat predicting no change between like cases. HSE06's isotropic hyperfine couplings were a median of 22% from 9 measured ones. That missed our marks, but beat predicting no change between like cases. For HfO₂/SiO₂ on Si(001), the HSE06 barrier for holes from Si into amorphous SiO₂, as a mean over its interfaces, is 0.61 eV (14%) under the median of 4 laboratories' measurements. For HfO₂/SiO₂ on Si(001), the HSE06 barrier for holes from amorphous HfO₂ into amorphous SiO₂, as a mean over its interfaces, is 0.54 eV (53%) under the median of 2 laboratories' measurements. For HfO₂/SiO₂ on Si(001), the HSE06 barrier for electrons from the valence edge of Si into amorphous SiO₂, as a mean over its interfaces, is 0.63 eV (15%) under the median of 2 laboratories' measurements. "}, {"for": ["25%: a vacancy of O, with Si₀.₇₅Ge₀.₂₅"], "about": "Plane-wave PAW DFT, with waves that fade out about a cutoff of 510 eV and end at 561, the one k-point (¼, ¼, ¼) and 0.01 eV of Gaussian smearing. The meta-GGA r²SCAN and the screened hybrid HSE06 each relaxed all the atoms, at a fixed lattice. The learned potential PET-MAD proposed the forms. Each defect is in its lowest held charge, and a group such as OH is whole unless a note says otherwise. A layer's band edges are calculated apart, in the same functional on a k-mesh, and lined up by the potential at its inner atoms. They are the bulk material's, and lack a thin layer's confinement, though a monolayer's are those of the lone sheet. A crystal's have r²SCAN's shift from spin–orbit coupling, which nothing else has, and a glass's lie in the tails of its bands. Against 10 measured activation energies of H₂'s reaction with dangling bonds and of the H's loss, with zero-point terms, HSE06 was 0.35 eV off on average (16% of their size). That missed our marks, but beat predicting no change between like cases. The others' mean misses were: HISS 0.36 eV (17%), r²SCAN 0.39 eV (18%). At the Si and Ge of a channel, its barriers counted from H₂ in the gas were on average 0.33 eV too low (21%), and its energies to free an H atom 0.48 eV too high (18%). Some of the measured barriers count from H₂ dissolved in the oxide, which could move that first error by 0.1 eV (6%) either way. Those are all in Si, SiGe, SiC or SiO₂, and no other material's, passivant's or step's energy was checked. r²SCAN's anharmonic X–H stretches were on average 2.6% from 12 measured ones, some of them on free surfaces. That failed our check, as it did no better between like cases than predicting no change. Against 10 measured levels of dangling bonds at Si and SiC under SiO₂, HSE06 was 0.58 eV off on average (28% of the gap). That failed our check, as it did no better between like cases than predicting no change. On Si its +1/0 levels were on average 0.31 eV too low (28%), and its 0/−1 levels 0.13 eV too high (12%). On SiC those of a C adatom over a second-layer C, which may not be the measured centre, were 2.01 eV too high (62%). Against 46 measured levels of main-group defects in bulk crystals, placed in the middle of such stacks' channels, HSE06 gave a value for 43, and was 0.13 eV off on average (7% of the gap). That missed our marks, but beat predicting no change between like cases. Against 24 measured levels of transition metals placed likewise, HSE06 was 0.18 eV off on average (13% of the gap). That passed our check. Against 9 measured levels in insulators, which are less surely assigned, HSE06 gave a value for 7, and was 0.54 eV off on average (8% of the insulator's calculated gap), mostly too low. That missed our marks, but beat predicting no change between like cases. Against 36 measured valence offsets at insulators, HSE06 was 0.73 eV off on average (36% of their size), mostly too low. That missed our marks, but beat predicting no change between like cases. HSE06's isotropic hyperfine couplings were a median of 22% from 9 measured ones. That missed our marks, but beat predicting no change between like cases. For HfO₂/SiO₂ on Si₀.₇₅Ge₀.₂₅(001), the HSE06 barrier for holes from amorphous HfO₂ into amorphous SiO₂, as a mean over its interfaces, is 0.54 eV (53%) under the median of 2 laboratories' measurements. "}], "members": [{"member": "0%: a vacancy of O, with Si", "note": "At mid-gap HSE06 has the charge 0 when bare, and +1 with the passivant. Bare: In r²SCAN the search found a lower electronic state for charge −2, whose energy is given without a relaxation of its own.", "HSE06": -3.3, "HISS": -3.64, "r²SCAN": -3.39}, {"member": "25%: a vacancy of O, with Si₀.₇₅Ge₀.₂₅", "note": "At mid-gap HSE06 has the charge 0 when bare, and +1 with the passivant.", "HSE06": -3.22, "HISS": -3.55, "r²SCAN": -3.33}], "agreement": {"margin": 0.05, "all methods": {"on_each_member's_sign": {"agree": 2, "disagree": 0}, "on_each_pair's_order": {"agree": 1, "disagree": 0}}, "HISS against HSE06": {"on_each_member's_sign": {"agree": 2, "disagree": 0}, "on_each_pair's_order": {"agree": 1, "disagree": 0}, "mean_difference": -0.335, "mean_absolute_difference_as_percent_of_the_mean_size": 10.3, "mean_absolute_difference_in_changes_between_members_as_percent_of_their_mean_size": 12.5}, "r²SCAN against HSE06": {"on_each_member's_sign": {"agree": 2, "disagree": 0}, "on_each_pair's_order": {"agree": 1, "disagree": 0}, "mean_difference": -0.1, "mean_absolute_difference_as_percent_of_the_mean_size": 3.1, "mean_absolute_difference_in_changes_between_members_as_percent_of_their_mean_size": 25.0}}}, {"quantity": "the level +1/0 with the passivant, in eV over the valence edge of the material that each member names", "methods_and_checks": [{"for": ["0%: a vacancy of O, with Si"], "about": "Plane-wave PAW DFT, with waves that fade out about a cutoff of 510 eV and end at 561, the one k-point (¼, ¼, ¼) and 0.01 eV of Gaussian smearing. The meta-GGA r²SCAN and the screened hybrid HSE06 each relaxed all the atoms, at a fixed lattice. The learned potential PET-MAD proposed the forms. Each defect is in its lowest held charge, and a group such as OH is whole unless a note says otherwise. A layer's band edges are calculated apart, in the same functional on a k-mesh, and lined up by the potential at its inner atoms. They are the bulk material's, and lack a thin layer's confinement, though a monolayer's are those of the lone sheet. A crystal's have r²SCAN's shift from spin–orbit coupling, which nothing else has, and a glass's lie in the tails of its bands. Against 10 measured activation energies of H₂'s reaction with dangling bonds and of the H's loss, with zero-point terms, HSE06 was 0.35 eV off on average (16% of their size). That missed our marks, but beat predicting no change between like cases. The others' mean misses were: HISS 0.36 eV (17%), r²SCAN 0.39 eV (18%). At the Si and Ge of a channel, its barriers counted from H₂ in the gas were on average 0.33 eV too low (21%), and its energies to free an H atom 0.48 eV too high (18%). Some of the measured barriers count from H₂ dissolved in the oxide, which could move that first error by 0.1 eV (6%) either way. Those are all in Si, SiGe, SiC or SiO₂, and no other material's, passivant's or step's energy was checked. r²SCAN's anharmonic X–H stretches were on average 2.6% from 12 measured ones, some of them on free surfaces. That failed our check, as it did no better between like cases than predicting no change. Against 10 measured levels of dangling bonds at Si and SiC under SiO₂, HSE06 was 0.58 eV off on average (28% of the gap). That failed our check, as it did no better between like cases than predicting no change. On Si its +1/0 levels were on average 0.31 eV too low (28%), and its 0/−1 levels 0.13 eV too high (12%). On SiC those of a C adatom over a second-layer C, which may not be the measured centre, were 2.01 eV too high (62%). Against 46 measured levels of main-group defects in bulk crystals, placed in the middle of such stacks' channels, HSE06 gave a value for 43, and was 0.13 eV off on average (7% of the gap). That missed our marks, but beat predicting no change between like cases. Against 24 measured levels of transition metals placed likewise, HSE06 was 0.18 eV off on average (13% of the gap). That passed our check. Against 9 measured levels in insulators, which are less surely assigned, HSE06 gave a value for 7, and was 0.54 eV off on average (8% of the insulator's calculated gap), mostly too low. That missed our marks, but beat predicting no change between like cases. Against 36 measured valence offsets at insulators, HSE06 was 0.73 eV off on average (36% of their size), mostly too low. That missed our marks, but beat predicting no change between like cases. HSE06's isotropic hyperfine couplings were a median of 22% from 9 measured ones. That missed our marks, but beat predicting no change between like cases. For HfO₂/SiO₂ on Si(001), the HSE06 barrier for holes from Si into amorphous SiO₂, as a mean over its interfaces, is 0.61 eV (14%) under the median of 4 laboratories' measurements. For HfO₂/SiO₂ on Si(001), the HSE06 barrier for holes from amorphous HfO₂ into amorphous SiO₂, as a mean over its interfaces, is 0.54 eV (53%) under the median of 2 laboratories' measurements. For HfO₂/SiO₂ on Si(001), the HSE06 barrier for electrons from the valence edge of Si into amorphous SiO₂, as a mean over its interfaces, is 0.63 eV (15%) under the median of 2 laboratories' measurements. "}, {"for": ["25%: a vacancy of O, with Si₀.₇₅Ge₀.₂₅"], "about": "Plane-wave PAW DFT, with waves that fade out about a cutoff of 510 eV and end at 561, the one k-point (¼, ¼, ¼) and 0.01 eV of Gaussian smearing. The meta-GGA r²SCAN and the screened hybrid HSE06 each relaxed all the atoms, at a fixed lattice. The learned potential PET-MAD proposed the forms. Each defect is in its lowest held charge, and a group such as OH is whole unless a note says otherwise. A layer's band edges are calculated apart, in the same functional on a k-mesh, and lined up by the potential at its inner atoms. They are the bulk material's, and lack a thin layer's confinement, though a monolayer's are those of the lone sheet. A crystal's have r²SCAN's shift from spin–orbit coupling, which nothing else has, and a glass's lie in the tails of its bands. Against 10 measured activation energies of H₂'s reaction with dangling bonds and of the H's loss, with zero-point terms, HSE06 was 0.35 eV off on average (16% of their size). That missed our marks, but beat predicting no change between like cases. The others' mean misses were: HISS 0.36 eV (17%), r²SCAN 0.39 eV (18%). At the Si and Ge of a channel, its barriers counted from H₂ in the gas were on average 0.33 eV too low (21%), and its energies to free an H atom 0.48 eV too high (18%). Some of the measured barriers count from H₂ dissolved in the oxide, which could move that first error by 0.1 eV (6%) either way. Those are all in Si, SiGe, SiC or SiO₂, and no other material's, passivant's or step's energy was checked. r²SCAN's anharmonic X–H stretches were on average 2.6% from 12 measured ones, some of them on free surfaces. That failed our check, as it did no better between like cases than predicting no change. Against 10 measured levels of dangling bonds at Si and SiC under SiO₂, HSE06 was 0.58 eV off on average (28% of the gap). That failed our check, as it did no better between like cases than predicting no change. On Si its +1/0 levels were on average 0.31 eV too low (28%), and its 0/−1 levels 0.13 eV too high (12%). On SiC those of a C adatom over a second-layer C, which may not be the measured centre, were 2.01 eV too high (62%). Against 46 measured levels of main-group defects in bulk crystals, placed in the middle of such stacks' channels, HSE06 gave a value for 43, and was 0.13 eV off on average (7% of the gap). That missed our marks, but beat predicting no change between like cases. Against 24 measured levels of transition metals placed likewise, HSE06 was 0.18 eV off on average (13% of the gap). That passed our check. Against 9 measured levels in insulators, which are less surely assigned, HSE06 gave a value for 7, and was 0.54 eV off on average (8% of the insulator's calculated gap), mostly too low. That missed our marks, but beat predicting no change between like cases. Against 36 measured valence offsets at insulators, HSE06 was 0.73 eV off on average (36% of their size), mostly too low. That missed our marks, but beat predicting no change between like cases. HSE06's isotropic hyperfine couplings were a median of 22% from 9 measured ones. That missed our marks, but beat predicting no change between like cases. For HfO₂/SiO₂ on Si₀.₇₅Ge₀.₂₅(001), the HSE06 barrier for holes from amorphous HfO₂ into amorphous SiO₂, as a mean over its interfaces, is 0.54 eV (53%) under the median of 2 laboratories' measurements. "}], "members": [{"member": "0%: a vacancy of O, with Si", "note": "In HSE06 these two charges are never the lowest together. Bare: In r²SCAN the search found a lower electronic state for charge −2, whose energy is given without a relaxation of its own.", "HSE06": 0.95, "HISS": 1.17, "TASK": 0.73, "r²SCAN": 0.63}, {"member": "25%: a vacancy of O, with Si₀.₇₅Ge₀.₂₅", "note": "In HSE06 these two charges are never the lowest together.", "HSE06": 0.71, "HISS": 0.91, "TASK": 0.5, "r²SCAN": 0.41}], "agreement": {"margin": 0.05, "HISS against HSE06": {"on_each_member's_sign": {"agree": 2, "disagree": 0}, "on_each_pair's_order": {"agree": 1, "disagree": 0}, "mean_difference": 0.21, "mean_absolute_difference_as_percent_of_the_mean_size": 25.3, "mean_absolute_difference_in_changes_between_members_as_percent_of_their_mean_size": 8.3}, "TASK against HSE06": {"on_each_member's_sign": {"agree": 2, "disagree": 0}, "on_each_pair's_order": {"agree": 1, "disagree": 0}, "mean_difference": -0.215, "mean_absolute_difference_as_percent_of_the_mean_size": 25.9, "mean_absolute_difference_in_changes_between_members_as_percent_of_their_mean_size": 4.2}, "r²SCAN against HSE06": {"on_each_member's_sign": {"agree": 2, "disagree": 0}, "on_each_pair's_order": {"agree": 1, "disagree": 0}, "mean_difference": -0.31, "mean_absolute_difference_as_percent_of_the_mean_size": 37.3, "mean_absolute_difference_in_changes_between_members_as_percent_of_their_mean_size": 8.3}}}, {"quantity": "the level +1/−1 with the passivant, in eV over the valence edge of the material that each member names", "methods_and_checks": [{"for": ["0%: a vacancy of O, with Si"], "about": "Plane-wave PAW DFT, with waves that fade out about a cutoff of 510 eV and end at 561, the one k-point (¼, ¼, ¼) and 0.01 eV of Gaussian smearing. The meta-GGA r²SCAN and the screened hybrid HSE06 each relaxed all the atoms, at a fixed lattice. The learned potential PET-MAD proposed the forms. Each defect is in its lowest held charge, and a group such as OH is whole unless a note says otherwise. A layer's band edges are calculated apart, in the same functional on a k-mesh, and lined up by the potential at its inner atoms. They are the bulk material's, and lack a thin layer's confinement, though a monolayer's are those of the lone sheet. A crystal's have r²SCAN's shift from spin–orbit coupling, which nothing else has, and a glass's lie in the tails of its bands. Against 10 measured activation energies of H₂'s reaction with dangling bonds and of the H's loss, with zero-point terms, HSE06 was 0.35 eV off on average (16% of their size). That missed our marks, but beat predicting no change between like cases. The others' mean misses were: HISS 0.36 eV (17%), r²SCAN 0.39 eV (18%). At the Si and Ge of a channel, its barriers counted from H₂ in the gas were on average 0.33 eV too low (21%), and its energies to free an H atom 0.48 eV too high (18%). Some of the measured barriers count from H₂ dissolved in the oxide, which could move that first error by 0.1 eV (6%) either way. Those are all in Si, SiGe, SiC or SiO₂, and no other material's, passivant's or step's energy was checked. r²SCAN's anharmonic X–H stretches were on average 2.6% from 12 measured ones, some of them on free surfaces. That failed our check, as it did no better between like cases than predicting no change. Against 10 measured levels of dangling bonds at Si and SiC under SiO₂, HSE06 was 0.58 eV off on average (28% of the gap). That failed our check, as it did no better between like cases than predicting no change. On Si its +1/0 levels were on average 0.31 eV too low (28%), and its 0/−1 levels 0.13 eV too high (12%). On SiC those of a C adatom over a second-layer C, which may not be the measured centre, were 2.01 eV too high (62%). Against 46 measured levels of main-group defects in bulk crystals, placed in the middle of such stacks' channels, HSE06 gave a value for 43, and was 0.13 eV off on average (7% of the gap). That missed our marks, but beat predicting no change between like cases. Against 24 measured levels of transition metals placed likewise, HSE06 was 0.18 eV off on average (13% of the gap). That passed our check. Against 9 measured levels in insulators, which are less surely assigned, HSE06 gave a value for 7, and was 0.54 eV off on average (8% of the insulator's calculated gap), mostly too low. That missed our marks, but beat predicting no change between like cases. Against 36 measured valence offsets at insulators, HSE06 was 0.73 eV off on average (36% of their size), mostly too low. That missed our marks, but beat predicting no change between like cases. HSE06's isotropic hyperfine couplings were a median of 22% from 9 measured ones. That missed our marks, but beat predicting no change between like cases. For HfO₂/SiO₂ on Si(001), the HSE06 barrier for holes from Si into amorphous SiO₂, as a mean over its interfaces, is 0.61 eV (14%) under the median of 4 laboratories' measurements. For HfO₂/SiO₂ on Si(001), the HSE06 barrier for holes from amorphous HfO₂ into amorphous SiO₂, as a mean over its interfaces, is 0.54 eV (53%) under the median of 2 laboratories' measurements. For HfO₂/SiO₂ on Si(001), the HSE06 barrier for electrons from the valence edge of Si into amorphous SiO₂, as a mean over its interfaces, is 0.63 eV (15%) under the median of 2 laboratories' measurements. "}, {"for": ["25%: a vacancy of O, with Si₀.₇₅Ge₀.₂₅"], "about": "Plane-wave PAW DFT, with waves that fade out about a cutoff of 510 eV and end at 561, the one k-point (¼, ¼, ¼) and 0.01 eV of Gaussian smearing. The meta-GGA r²SCAN and the screened hybrid HSE06 each relaxed all the atoms, at a fixed lattice. The learned potential PET-MAD proposed the forms. Each defect is in its lowest held charge, and a group such as OH is whole unless a note says otherwise. A layer's band edges are calculated apart, in the same functional on a k-mesh, and lined up by the potential at its inner atoms. They are the bulk material's, and lack a thin layer's confinement, though a monolayer's are those of the lone sheet. A crystal's have r²SCAN's shift from spin–orbit coupling, which nothing else has, and a glass's lie in the tails of its bands. Against 10 measured activation energies of H₂'s reaction with dangling bonds and of the H's loss, with zero-point terms, HSE06 was 0.35 eV off on average (16% of their size). That missed our marks, but beat predicting no change between like cases. The others' mean misses were: HISS 0.36 eV (17%), r²SCAN 0.39 eV (18%). At the Si and Ge of a channel, its barriers counted from H₂ in the gas were on average 0.33 eV too low (21%), and its energies to free an H atom 0.48 eV too high (18%). Some of the measured barriers count from H₂ dissolved in the oxide, which could move that first error by 0.1 eV (6%) either way. Those are all in Si, SiGe, SiC or SiO₂, and no other material's, passivant's or step's energy was checked. r²SCAN's anharmonic X–H stretches were on average 2.6% from 12 measured ones, some of them on free surfaces. That failed our check, as it did no better between like cases than predicting no change. Against 10 measured levels of dangling bonds at Si and SiC under SiO₂, HSE06 was 0.58 eV off on average (28% of the gap). That failed our check, as it did no better between like cases than predicting no change. On Si its +1/0 levels were on average 0.31 eV too low (28%), and its 0/−1 levels 0.13 eV too high (12%). On SiC those of a C adatom over a second-layer C, which may not be the measured centre, were 2.01 eV too high (62%). Against 46 measured levels of main-group defects in bulk crystals, placed in the middle of such stacks' channels, HSE06 gave a value for 43, and was 0.13 eV off on average (7% of the gap). That missed our marks, but beat predicting no change between like cases. Against 24 measured levels of transition metals placed likewise, HSE06 was 0.18 eV off on average (13% of the gap). That passed our check. Against 9 measured levels in insulators, which are less surely assigned, HSE06 gave a value for 7, and was 0.54 eV off on average (8% of the insulator's calculated gap), mostly too low. That missed our marks, but beat predicting no change between like cases. Against 36 measured valence offsets at insulators, HSE06 was 0.73 eV off on average (36% of their size), mostly too low. That missed our marks, but beat predicting no change between like cases. HSE06's isotropic hyperfine couplings were a median of 22% from 9 measured ones. That missed our marks, but beat predicting no change between like cases. For HfO₂/SiO₂ on Si₀.₇₅Ge₀.₂₅(001), the HSE06 barrier for holes from amorphous HfO₂ into amorphous SiO₂, as a mean over its interfaces, is 0.54 eV (53%) under the median of 2 laboratories' measurements. "}], "members": [{"member": "0%: a vacancy of O, with Si", "note": "Bare: In r²SCAN the search found a lower electronic state for charge −2, whose energy is given without a relaxation of its own.", "HSE06": 0.9, "HISS": 1.18, "TASK": 0.62, "r²SCAN": 0.6}, {"member": "25%: a vacancy of O, with Si₀.₇₅Ge₀.₂₅", "HSE06": 0.52, "HISS": 0.77, "TASK": 0.2, "r²SCAN": 0.28}], "agreement": {"margin": 0.05, "HISS against HSE06": {"on_each_member's_sign": {"agree": 2, "disagree": 0}, "on_each_pair's_order": {"agree": 1, "disagree": 0}, "mean_difference": 0.265, "mean_absolute_difference_as_percent_of_the_mean_size": 37.3, "mean_absolute_difference_in_changes_between_members_as_percent_of_their_mean_size": 7.9}, "TASK against HSE06": {"on_each_member's_sign": {"agree": 2, "disagree": 0}, "on_each_pair's_order": {"agree": 1, "disagree": 0}, "mean_difference": -0.3, "mean_absolute_difference_as_percent_of_the_mean_size": 42.3, "mean_absolute_difference_in_changes_between_members_as_percent_of_their_mean_size": 10.5}, "r²SCAN against HSE06": {"on_each_member's_sign": {"agree": 2, "disagree": 0}, "on_each_pair's_order": {"agree": 1, "disagree": 0}, "mean_difference": -0.27, "mean_absolute_difference_as_percent_of_the_mean_size": 38.0, "mean_absolute_difference_in_changes_between_members_as_percent_of_their_mean_size": 15.8}}}, {"quantity": "the level 0/−1 with the passivant, in eV over the valence edge of the material that each member names", "methods_and_checks": [{"for": ["0%: a vacancy of O, with Si"], "about": "Plane-wave PAW DFT, with waves that fade out about a cutoff of 510 eV and end at 561, the one k-point (¼, ¼, ¼) and 0.01 eV of Gaussian smearing. The meta-GGA r²SCAN and the screened hybrid HSE06 each relaxed all the atoms, at a fixed lattice. The learned potential PET-MAD proposed the forms. Each defect is in its lowest held charge, and a group such as OH is whole unless a note says otherwise. A layer's band edges are calculated apart, in the same functional on a k-mesh, and lined up by the potential at its inner atoms. They are the bulk material's, and lack a thin layer's confinement, though a monolayer's are those of the lone sheet. A crystal's have r²SCAN's shift from spin–orbit coupling, which nothing else has, and a glass's lie in the tails of its bands. Against 10 measured activation energies of H₂'s reaction with dangling bonds and of the H's loss, with zero-point terms, HSE06 was 0.35 eV off on average (16% of their size). That missed our marks, but beat predicting no change between like cases. The others' mean misses were: HISS 0.36 eV (17%), r²SCAN 0.39 eV (18%). At the Si and Ge of a channel, its barriers counted from H₂ in the gas were on average 0.33 eV too low (21%), and its energies to free an H atom 0.48 eV too high (18%). Some of the measured barriers count from H₂ dissolved in the oxide, which could move that first error by 0.1 eV (6%) either way. Those are all in Si, SiGe, SiC or SiO₂, and no other material's, passivant's or step's energy was checked. r²SCAN's anharmonic X–H stretches were on average 2.6% from 12 measured ones, some of them on free surfaces. That failed our check, as it did no better between like cases than predicting no change. Against 10 measured levels of dangling bonds at Si and SiC under SiO₂, HSE06 was 0.58 eV off on average (28% of the gap). That failed our check, as it did no better between like cases than predicting no change. On Si its +1/0 levels were on average 0.31 eV too low (28%), and its 0/−1 levels 0.13 eV too high (12%). On SiC those of a C adatom over a second-layer C, which may not be the measured centre, were 2.01 eV too high (62%). Against 46 measured levels of main-group defects in bulk crystals, placed in the middle of such stacks' channels, HSE06 gave a value for 43, and was 0.13 eV off on average (7% of the gap). That missed our marks, but beat predicting no change between like cases. Against 24 measured levels of transition metals placed likewise, HSE06 was 0.18 eV off on average (13% of the gap). That passed our check. Against 9 measured levels in insulators, which are less surely assigned, HSE06 gave a value for 7, and was 0.54 eV off on average (8% of the insulator's calculated gap), mostly too low. That missed our marks, but beat predicting no change between like cases. Against 36 measured valence offsets at insulators, HSE06 was 0.73 eV off on average (36% of their size), mostly too low. That missed our marks, but beat predicting no change between like cases. HSE06's isotropic hyperfine couplings were a median of 22% from 9 measured ones. That missed our marks, but beat predicting no change between like cases. For HfO₂/SiO₂ on Si(001), the HSE06 barrier for holes from Si into amorphous SiO₂, as a mean over its interfaces, is 0.61 eV (14%) under the median of 4 laboratories' measurements. For HfO₂/SiO₂ on Si(001), the HSE06 barrier for holes from amorphous HfO₂ into amorphous SiO₂, as a mean over its interfaces, is 0.54 eV (53%) under the median of 2 laboratories' measurements. For HfO₂/SiO₂ on Si(001), the HSE06 barrier for electrons from the valence edge of Si into amorphous SiO₂, as a mean over its interfaces, is 0.63 eV (15%) under the median of 2 laboratories' measurements. "}, {"for": ["25%: a vacancy of O, with Si₀.₇₅Ge₀.₂₅"], "about": "Plane-wave PAW DFT, with waves that fade out about a cutoff of 510 eV and end at 561, the one k-point (¼, ¼, ¼) and 0.01 eV of Gaussian smearing. The meta-GGA r²SCAN and the screened hybrid HSE06 each relaxed all the atoms, at a fixed lattice. The learned potential PET-MAD proposed the forms. Each defect is in its lowest held charge, and a group such as OH is whole unless a note says otherwise. A layer's band edges are calculated apart, in the same functional on a k-mesh, and lined up by the potential at its inner atoms. They are the bulk material's, and lack a thin layer's confinement, though a monolayer's are those of the lone sheet. A crystal's have r²SCAN's shift from spin–orbit coupling, which nothing else has, and a glass's lie in the tails of its bands. Against 10 measured activation energies of H₂'s reaction with dangling bonds and of the H's loss, with zero-point terms, HSE06 was 0.35 eV off on average (16% of their size). That missed our marks, but beat predicting no change between like cases. The others' mean misses were: HISS 0.36 eV (17%), r²SCAN 0.39 eV (18%). At the Si and Ge of a channel, its barriers counted from H₂ in the gas were on average 0.33 eV too low (21%), and its energies to free an H atom 0.48 eV too high (18%). Some of the measured barriers count from H₂ dissolved in the oxide, which could move that first error by 0.1 eV (6%) either way. Those are all in Si, SiGe, SiC or SiO₂, and no other material's, passivant's or step's energy was checked. r²SCAN's anharmonic X–H stretches were on average 2.6% from 12 measured ones, some of them on free surfaces. That failed our check, as it did no better between like cases than predicting no change. Against 10 measured levels of dangling bonds at Si and SiC under SiO₂, HSE06 was 0.58 eV off on average (28% of the gap). That failed our check, as it did no better between like cases than predicting no change. On Si its +1/0 levels were on average 0.31 eV too low (28%), and its 0/−1 levels 0.13 eV too high (12%). On SiC those of a C adatom over a second-layer C, which may not be the measured centre, were 2.01 eV too high (62%). Against 46 measured levels of main-group defects in bulk crystals, placed in the middle of such stacks' channels, HSE06 gave a value for 43, and was 0.13 eV off on average (7% of the gap). That missed our marks, but beat predicting no change between like cases. Against 24 measured levels of transition metals placed likewise, HSE06 was 0.18 eV off on average (13% of the gap). That passed our check. Against 9 measured levels in insulators, which are less surely assigned, HSE06 gave a value for 7, and was 0.54 eV off on average (8% of the insulator's calculated gap), mostly too low. That missed our marks, but beat predicting no change between like cases. Against 36 measured valence offsets at insulators, HSE06 was 0.73 eV off on average (36% of their size), mostly too low. That missed our marks, but beat predicting no change between like cases. HSE06's isotropic hyperfine couplings were a median of 22% from 9 measured ones. That missed our marks, but beat predicting no change between like cases. For HfO₂/SiO₂ on Si₀.₇₅Ge₀.₂₅(001), the HSE06 barrier for holes from amorphous HfO₂ into amorphous SiO₂, as a mean over its interfaces, is 0.54 eV (53%) under the median of 2 laboratories' measurements. "}], "members": [{"member": "0%: a vacancy of O, with Si", "note": "In HSE06 these two charges are never the lowest together. Bare: In r²SCAN the search found a lower electronic state for charge −2, whose energy is given without a relaxation of its own.", "HSE06": 0.85, "HISS": 1.2, "TASK": 0.51, "r²SCAN": 0.57}, {"member": "25%: a vacancy of O, with Si₀.₇₅Ge₀.₂₅", "note": "In HSE06 these two charges are never the lowest together.", "HSE06": 0.34, "HISS": 0.64, "TASK": -0.11, "r²SCAN": 0.16}], "agreement": {"margin": 0.05, "HISS against HSE06": {"on_each_member's_sign": {"agree": 2, "disagree": 0}, "on_each_pair's_order": {"agree": 1, "disagree": 0}, "mean_difference": 0.325, "mean_absolute_difference_as_percent_of_the_mean_size": 54.6, "mean_absolute_difference_in_changes_between_members_as_percent_of_their_mean_size": 9.8}, "TASK against HSE06": {"on_each_member's_sign": {"agree": 1, "disagree": 1}, "on_each_pair's_order": {"agree": 1, "disagree": 0}, "mean_difference": -0.395, "mean_absolute_difference_as_percent_of_the_mean_size": 66.4, "mean_absolute_difference_in_changes_between_members_as_percent_of_their_mean_size": 21.6}, "r²SCAN against HSE06": {"on_each_member's_sign": {"agree": 2, "disagree": 0}, "on_each_pair's_order": {"agree": 1, "disagree": 0}, "mean_difference": -0.23, "mean_absolute_difference_as_percent_of_the_mean_size": 38.7, "mean_absolute_difference_in_changes_between_members_as_percent_of_their_mean_size": 19.6}}}]}